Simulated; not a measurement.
{"formula": "Pb7Br2F12", "space_group": "P-6", "property": "infrared spectrum", "method": {"name": "r²SCAN, from the harmonic vibrations at Γ and the Born charges", "program": "dft", "known_error": "In our tests of r²SCAN on 200 measured infrared and Raman lines of 41 crystals, half of the frequencies were within 1.6% and nine in ten within 7%, soft ones worst, but no intensity was compared with a measurement."}, "notes": ["By symmetry, the optical modes are 12A′ + 6E″, seen in Raman spectra alone; 8A″, seen in infrared spectra alone; and 14E′, seen in both Raman and infrared spectra.", "The lines are at their harmonic, transverse frequencies, and a negative one is imaginary. Stability away from Γ wasn't calculated. Intensities are areas, averaged over directions and for a mole of the formula as it's written. A relative one has the largest as 100, and is null where symmetry forbids the line. Brackets give the direction of the field that is absorbed. Only the main shares of the kinetic energy are given.", "The values leave out spin–orbit coupling.", "The remaining notes are on the crystal's structure and ground state.", "Without spin–orbit coupling, the gap in r²SCAN of a halide of Tl or Pb is typically about 10% too narrow.", "With spin–orbit coupling a gap in r²SCAN is usually too narrow, so it needn't be nearer the real one than the gap without."], "caution": "Some of these results are doubtful; see the notes after them.", "values": {"infrared_active_lines": 22, "strongest_line_cm-1": null, "as_calculated_for_the_unstable_structure": {"strongest_line_cm-1": 74, "its_intensity_km_per_mol": 1119, "total_intensity_km_per_mol": 6936, "highest_polar_longitudinal_frequency_cm-1": 349, "lines": [{"frequency_cm-1": -48, "symmetry": "A″ (∥ c)", "relative_intensity": 29, "raman_active": false, "kinetic_energy": "Pb 76%, F 23%"}, {"frequency_cm-1": 35, "symmetry": "E′ (⊥ c)", "relative_intensity": 26, "raman_active": true, "kinetic_energy": "Pb 81%, F 17%"}, {"frequency_cm-1": 38, "symmetry": "E″", "relative_intensity": null, "raman_active": true, "kinetic_energy": "Pb 95%"}, {"frequency_cm-1": 43, "symmetry": "A″ (∥ c)", "relative_intensity": 2, "raman_active": false, "kinetic_energy": "Pb 89%"}, {"frequency_cm-1": 46, "symmetry": "A′", "relative_intensity": null, "raman_active": true, "kinetic_energy": "Pb 95%"}, {"frequency_cm-1": 49, "symmetry": "E″", "relative_intensity": null, "raman_active": true, "kinetic_energy": "Pb 99%"}, {"frequency_cm-1": 58, "symmetry": "E′ (⊥ c)", "relative_intensity": 2, "raman_active": true, "kinetic_energy": "Pb 78%"}, {"frequency_cm-1": 62, "symmetry": "A′", "relative_intensity": null, "raman_active": true, "kinetic_energy": "Pb 92%"}, {"frequency_cm-1": 71, "symmetry": "E′ (⊥ c)", "relative_intensity": 100, "raman_active": true, "kinetic_energy": "Br 45%, F 30%, Pb 25%"}, {"frequency_cm-1": 74, "symmetry": "A″ (∥ c)", "relative_intensity": 100, "raman_active": false, "kinetic_energy": "Br 36%, Pb 35%, F 29%"}, {"frequency_cm-1": 83, "symmetry": "A″ (∥ c)", "relative_intensity": 6, "raman_active": false, "kinetic_energy": "Br 71%, F 20%"}, {"frequency_cm-1": 83, "symmetry": "E′ (⊥ c)", "relative_intensity": 6, "raman_active": true, "kinetic_energy": "Br 44%, Pb 36%, F 20%"}, {"frequency_cm-1": 84, "symmetry": "A′", "relative_intensity": null, "raman_active": true, "kinetic_energy": "Pb 76%, F 24%"}, {"frequency_cm-1": 89, "symmetry": "E′ (⊥ c)", "relative_intensity": 30, "raman_active": true, "kinetic_energy": "Br 55%, F 26%, Pb 19%"}, {"frequency_cm-1": 92, "symmetry": "A′", "relative_intensity": null, "raman_active": true, "kinetic_energy": "Pb 81%, F 19%"}, {"frequency_cm-1": 100, "symmetry": "A″ (∥ c)", "relative_intensity": 0, "raman_active": false, "kinetic_energy": "Br 75%, F 16%"}, {"frequency_cm-1": 102, "symmetry": "E′ (⊥ c)", "relative_intensity": 7, "raman_active": true, "kinetic_energy": "Pb 75%"}, {"frequency_cm-1": 115, "symmetry": "E′ (⊥ c)", "relative_intensity": 13, "raman_active": true, "kinetic_energy": "Pb 77%"}, {"frequency_cm-1": 128, "symmetry": "E″", "relative_intensity": null, "raman_active": true, "kinetic_energy": "F 97%"}, {"frequency_cm-1": 136, "symmetry": "A′", "relative_intensity": null, "raman_active": true, "kinetic_energy": "F 73%, Pb 27%"}, {"frequency_cm-1": 158, "symmetry": "A′", "relative_intensity": null, "raman_active": true, "kinetic_energy": "F 90%"}, {"frequency_cm-1": 161, "symmetry": "E′ (⊥ c)", "relative_intensity": 82, "raman_active": true, "kinetic_energy": "F 85%"}, {"frequency_cm-1": 166, "symmetry": "E″", "relative_intensity": null, "raman_active": true, "kinetic_energy": "F 99%"}, {"frequency_cm-1": 166, "symmetry": "A′", "relative_intensity": null, "raman_active": true, "kinetic_energy": "F 96%"}, {"frequency_cm-1": 167, "symmetry": "A″ (∥ c)", "relative_intensity": 52, "raman_active": false, "kinetic_energy": "F 92%"}, {"frequency_cm-1": 182, "symmetry": "E′ (⊥ c)", "relative_intensity": 63, "raman_active": true, "kinetic_energy": "F 92%"}, {"frequency_cm-1": 191, "symmetry": "A′", "relative_intensity": null, "raman_active": true, "kinetic_energy": "F 99%"}, {"frequency_cm-1": 211, "symmetry": "E″", "relative_intensity": null, "raman_active": true, "kinetic_energy": "F 99%"}, {"frequency_cm-1": 220, "symmetry": "E′ (⊥ c)", "relative_intensity": 12, "raman_active": true, "kinetic_energy": "F 98%"}, {"frequency_cm-1": 226, "symmetry": "A″ (∥ c)", "relative_intensity": 1, "raman_active": false, "kinetic_energy": "F 100%"}, {"frequency_cm-1": 226, "symmetry": "A′", "relative_intensity": null, "raman_active": true, "kinetic_energy": "F 97%"}, {"frequency_cm-1": 230, "symmetry": "E′ (⊥ c)", "relative_intensity": 17, "raman_active": true, "kinetic_energy": "F 98%"}, {"frequency_cm-1": 241, "symmetry": "E′ (⊥ c)", "relative_intensity": 17, "raman_active": true, "kinetic_energy": "F 96%"}, {"frequency_cm-1": 242, "symmetry": "A″ (∥ c)", "relative_intensity": 25, "raman_active": false, "kinetic_energy": "F 98%"}, {"frequency_cm-1": 246, "symmetry": "A′", "relative_intensity": null, "raman_active": true, "kinetic_energy": "F 98%"}, {"frequency_cm-1": 255, "symmetry": "E″", "relative_intensity": null, "raman_active": true, "kinetic_energy": "F 100%"}, {"frequency_cm-1": 269, "symmetry": "E′ (⊥ c)", "relative_intensity": 0, "raman_active": true, "kinetic_energy": "F 93%"}, {"frequency_cm-1": 309, "symmetry": "E′ (⊥ c)", "relative_intensity": 30, "raman_active": true, "kinetic_energy": "F 93%"}, {"frequency_cm-1": 314, "symmetry": "A′", "relative_intensity": null, "raman_active": true, "kinetic_energy": "F 96%"}, {"frequency_cm-1": 351, "symmetry": "A′", "relative_intensity": null, "raman_active": true, "kinetic_energy": "F 96%"}]}}, "structure": {"cell": {"a": 10.349, "c": 4.011}, "sites": [["Pb", "1a", 0, 0, 0], ["Pb", "3j", 0.4099, 0.0993, 0], ["Pb", "3k", 0.1062, 0.7133, 0.5], ["Br", "1c", "1/3", "2/3", 0], ["Br", "1f", "2/3", "1/3", 0.5], ["F", "3j", 0.1165, 0.276, 0], ["F", "3j", 0.4337, 0.3852, 0], ["F", "3k", 0.0402, 0.4247, 0.5], ["F", "3k", 0.2049, 0.1267, 0.5]], "relaxed_in": "r²SCAN", "starting_structure": "a measured one from the Crystallography Open Database"}, "ground_state": {"method": "r²SCAN", "program": "dft", "energy_above_hull_meV_per_atom": 0, "magnetic_order": "none"}, "notes_on_the_results": {"notes": ["The second strongest line, at 71 cm⁻¹, is 100% as strong as the strongest, so a small error could make them change places. No line or strength counts as a value, since the structure is unstable.", "The Born charges, as means over directions and each element's atoms, are 3.40 for Pb, −1.60 for Br and −1.72 for F. A line's dipole needn't follow from the mean Born charges, since their principal values run from −2.13 to −1.22 for F.", "An imaginary frequency means that in r²SCAN the crystal would distort along that vibration. Moving the atoms along the vibration at 48i cm⁻¹ would lower the space group to P3."]}, "run_times": {"this_property": ["r²SCAN DFPT Γ-point phonons, permittivity and Born charges with their ground state (21 atoms, 54 k-points, further k-points of its own for the field's response): 79 s on 16 vCPUs (AMD EPYC)."]}}